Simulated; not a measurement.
{"formula": "Zr3Ga5", "space_group": "Cmcm", "property": "relaxed structure and formation energy", "method": {"name": "r²SCAN", "program": "dft", "known_error": "On alloys and other crystals with few anions or none in our tests, it missed measured formation enthalpies by 0.05 eV per atom and volumes by 1.5% on average. Its competing phases and elements may have used one too. Put on one zero, their energies agreed within 0.13 meV per atom in nine of ten, but about one magnetic run in fifty ended in another state."}, "notes": ["A learned potential took the relaxation's first steps, and DFT finished it. No distortion of lower symmetry was looked for, except any that an order of spins or orbitals brings, so the crystal may be unstable against one.", "The hull is built from a list of measured and predicted phases of these elements, in the same method. Most of those were relaxed by a learned potential and then loosely by DFT, which in a few left the potential's cell as it was.", "In our tests the cohesive energies of 22 transition metals missed by 0.4 eV per atom on average, and a compound carries its elements' errors in proportion.", "The states at the Fermi level are averaged over about 0.1 eV.", "A label such as Zr1 counts that element's sites, in the structure's order.", "The formation energy is relative to ω-Zr (lower in r²SCAN than its usual form) and α-Ga.", "Our list of phases has no other structure of this formula, so none was compared."], "values": {"formation_energy_eV_per_atom": -0.673, "energy_above_hull_meV_per_atom": 0, "cohesive_energy_eV_per_atom": 4.58, "band_gap_eV": 0.0, "states_at_fermi_level_per_eV_per_atom": 0.34, "unenhanced_sommerfeld_coefficient_mJ_per_K2_per_mol_of_atoms": 0.81, "density_g_per_cm3": 7.28, "volume_Å3_per_atom": 17.73, "magnetic_order": "none", "dimensions_of_bonding": 3, "is_polar": false, "nearest_neighbours_Å": {"Ga–Ga": 2.58, "Zr–Ga": 2.7}, "neighbours": {"Zr1": "9 Ga at 2.70 to 3.11 Å and 4 Zr at 3.60 Å", "Zr2": "10 Ga at 2.82 to 3.05 Å and 5 Zr (2 at 3.60, 1 at 3.62 and 2 at 3.64 Å)", "Ga1": "6 Ga (2 at 2.64, 2 at 2.77 and 2 at 3.07 Å) and 5 Zr (1 at 2.70 and 4 at 2.90 Å)", "Ga2": "4 Ga (2 at 2.58, 1 at 2.75 and 1 at 2.77 Å) and 6 Zr at 2.73 to 2.96 Å", "Ga3": "4 Ga (2 at 2.58, 1 at 2.64 and 1 at 3.07 Å) and 6 Zr at 2.79 to 3.11 Å"}, "lowest_mixture_of_other_formulas": [{"formula": "Zr2Ga3", "space_group": "Fdd2", "share_of_atoms": 0.625, "formation_energy_eV_per_atom": -0.686, "structure_is_from": "the Materials Project"}, {"formula": "ZrGa2", "space_group": "Imma", "share_of_atoms": 0.375, "formation_energy_eV_per_atom": -0.642, "structure_is_from": "our own calculations"}], "energy_above_that_mixture_meV_per_atom": -4}, "structure": {"cell": {"a": 8.86, "b": 7.103, "c": 9.018}, "sites": [["Zr", "4c", 0, 0.1409, 0.25], ["Zr", "8e", 0.2957, 0, 0], ["Ga", "4c", 0, 0.5215, 0.25], ["Ga", "8f", 0, 0.1822, 0.5511], ["Ga", "8g", 0.2078, 0.7887, 0.25]], "relaxed_in": "r²SCAN", "before_relaxation": {"source": "a calculated one from the Materials Project", "space_group": "Cmcm", "cell": {"a": 8.873, "b": 7.108, "c": 9}, "sites": [["Zr", "4c", 0, 0.1405, 0.25], ["Zr", "8e", 0.2955, 0, 0], ["Ga", "4c", 0, 0.5209, 0.25], ["Ga", "8f", 0, 0.1827, 0.5508], ["Ga", "8g", 0.2077, 0.7878, 0.25]]}}, "notes_on_the_results": {"notes": ["The ZrGa₂ in the mixture lies 26 meV per atom below a measured form, which is in space group Cmmm (COD 1522709).", "The relaxed crystal is itself among the listed phases, one from the Materials Project, and the Materials Project or the COD lists a sample in its space group.", "No lower state came from starting with parallel spins."]}, "run_times": {"relaxation_and_ground_state": ["r²SCAN single point, 2 runs (16 atoms): 14 s (108 k-points, light settings) and 17 s (32 k-points, spin-polarised) on 4 vCPUs (AMD EPYC).", "r²SCAN single point, 3 runs (16 atoms): from 7 s (108 k-points, spin-polarised, light settings) to 11 s (294 k-points) on 16 vCPUs (AMD EPYC), summing to 28 s.", "r²SCAN relaxation, 2 runs (16 atoms): 12 s (144 k-points, 5 steps) and 18 s (294 k-points, 4 steps) on 16 vCPUs (AMD EPYC).", "r²SCAN single point with band energies (16 atoms, 192 k-points, bands at 140 k-points): 19 s on 16 vCPUs (AMD EPYC).", "Together these used 23 vCPU-minutes."]}}